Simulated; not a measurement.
{"formula": "Ca3HfPd4", "space_group": "P4/mmm", "property": "Bader charges", "method": {"name": "r²SCAN, with Bader's analysis of the density", "program": "our DFT code", "known_error": "In our tests on over 100 crystals, our DFT code's and VASP's mean charges of an element differed by 0.01 e in the median, and by about 0.3 e at most, in perchlorates, where our DFT code's match a calculation with all the electrons."}, "notes": ["Sites are numbered by element in the order of the structure's list, and are given only where an element's atoms differ by 0.05 e or more.", "A Bader charge is not an oxidation state: in a salt it's usually smaller, and in an alloy it also counts how the atoms share the space.", "Our own script averages the atoms' charges, and gives any maximum of the density on a bond between two like atoms of a non-metal or metalloid to those atoms.", "Electrons between the atoms, as in an electride, count as an atom's unless the density has a maximum there.", "The values leave out spin–orbit coupling."], "structure": {"cell": {"a": 3.404, "c": 14.339}, "sites": [["Ca", "1a", 0, 0, 0], ["Ca", "2g", 0, 0, 0.2522], ["Hf", "1b", 0, 0, 0.5], ["Pd", "2h", 0.5, 0.5, 0.1266], ["Pd", "2h", 0.5, 0.5, 0.3998]], "relaxed_in": "r²SCAN", "starting_structure": "a calculated one from the Alexandria database"}, "values": {"mean_charges_e": {"Ca": 1.33, "Hf": 1.69, "Pd": -1.42}, "charges_of_unlike_sites_e": {"Pd1": -1.38, "Pd2": -1.46}, "mean_basin_volumes_Å3": {"Ca": 13.7, "Hf": 14.2, "Pd": 27.8}}, "ground_state": {"method": "r²SCAN", "program": "our DFT code", "energy_above_hull_meV_per_atom": 20, "magnetic_order": "none"}, "run_times": {"this_property": ["Our DFT code, r²SCAN single point with Bader charges (8 atoms, 512 k-points): 24 s on 4 vCPUs (AMD EPYC)."]}}